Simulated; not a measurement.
{"formula": "Cs2CuCrS4", "space_group": "C2/c", "property": "refractive index and optical absorption", "method": {"name": "r²SCAN+rVV10 by independent particles, moved to HSE06's gap, without excitons, local fields, phonons or spin–orbit coupling", "program": "dft", "known_error": "We have no test on magnets, and in our tests on 54 other crystals with direct gaps over 1.2 eV, it missed the refractive index measured below the gap by 3% on average."}, "notes": ["HSE06 can open a false gap in a magnetic chalcogenide, pnictide or intermetallic compound of V, Cr, Fe, Co or Ni that is really a metal, or make a real gap far too wide: in one of our tests three times the measured one.", "The onsets share the error of HSE06's gap. In our tests on 44 magnetic insulators of 3d metals, HSE06 missed the measured gap, mostly an edge of absorption, by 0.7 eV on average, and was usually too wide.", "The remaining notes are on the crystal's structure and ground state.", "r²SCAN+rVV10 can choose the wrong magnetic order, or give one to a crystal that really has none."], "caution": "Some of these results are doubtful; see the notes after them.", "structure": {"cell": {"a": 14.192, "b": 5.305, "c": 13.302, "beta": 118.12}, "sites": [["Cs", "8f", 0.1747, 0.2353, 0.0952], ["Cu", "4e", 0, 0.9982, 0.25], ["Cr", "4e", 0, 0.4977, 0.25], ["S", "8f", 0.0613, 0.2699, 0.6618], ["S", "8f", 0.1277, 0.268, 0.3702]], "relaxed_in": "r²SCAN+rVV10", "starting_structure": "a calculated one from the Alexandria database"}, "values": {"refractive_index_at_long_wavelengths": 2.31, "electronic_permittivity": 5.34, "refractive_index_at_589_nm": 2.65, "refractive_index_at_589_nm_by_polarisation": {"at 15° from a": 2.51, "at 43° from c": 2.7, "at 8° from b": 2.75}, "birefringence_at_long_wavelengths": 0.202, "birefringence_at_589_nm": 0.239, "abbe_number": null, "onset_of_direct_absorption_at_1_per_μm_eV": 1.49, "onset_above_band_gap_eV": 0.09, "onset_of_direct_absorption_at_10_per_μm_eV": 2.29, "direct_absorption_at_589_nm_per_μm": 6.2, "efficiency_of_an_ideal_solar_cell_0.5_μm_thick_by_direct_absorption_percent": 24.5}, "ground_state": {"method": "r²SCAN+rVV10", "program": "dft", "energy_above_hull_meV_per_atom": 7, "magnetic_order": "antiferromagnetic"}, "notes_on_the_results": {"notes": ["Every transition is moved up by 1.11 eV, which makes the least direct gap 1.44 eV, as in HSE06. The band gap in HSE06 is 1.40 eV, and without phonons nothing is absorbed between the two.", "The transition across r²SCAN+rVV10's least direct gap is forbidden or nearly so: its Kane energy 2|p|²/m is under 0.01 eV. The first transition at that point whose mean Kane energy is 1 eV or more lies 1.96 eV higher.", "Some polarisation reaches 1 per μm at 1.46 eV, and at 2.40 eV all of them do, a spread of 0.94 eV. The first polarisation lies at 28° from c and the last nearly perpendicular to the ac plane, 69° apart. In between, the strongest absorption falls back to 0.01 per μm, at 1.77 eV.", "Up to 8 eV, the mean ε₂, smoothed by 0.1 eV, has 7 peaks, of which the lowest in energy and the most prominent are 0.44 at 1.6 eV, 6.7 at 3.4 eV, 5.3 at 6.1 eV and 4.1 at 7.3 eV.", "Light of 589 nm lies above the direct gap, so the index there is the real part of a complex one, which we haven't tested and which can change fast with the wavelength. The mean index doesn't rise from 656 nm to 486, where it is 2.61 and 2.57, so it has no Abbe number.", "Sunlight (AM1.5G) offers 32.9 mA/cm² above the band gap of 1.40 eV, of which a film 500 nm thick on a mirror, with no reflection at its front, absorbs 24.3. With only the radiative loss of a perfect absorber with that gap, a film's efficiency would be 24.5%. That is as uncertain as the absorption near the edge.", "The shift exceeds the gap that it corrects, so the strength of the absorption near the edge is uncertain. Where that absorption is strong, the index is uncertain too, even at long wavelengths. In a magnet one shift for all transitions is crude, and those within an ion's own shell, which colour many such crystals, are missing.", "The remaining notes are on the crystal's structure and ground state.", "The crystal's relaxation began in space group Fddd with 16 atoms in the primitive cell, and didn't keep that symmetry.", "Against the structure on which the magnetic orders were first compared, the lowest one's relaxation strains the crystal by up to 4.6% and shifts atoms by up to 0.78 Å.", "Calculated moments can open a gap as narrow as this crystal's in one that is really a metal, as r²SCAN's do in TaSe₂, though a real gap may also be wider."]}, "run_times": {"this_property": ["HSE06 single point with band energies (32 atoms, 8 k-points, bands at 4 k-points, spin-polarised): 1.9 min on 32 vCPUs (Intel Xeon).", "r²SCAN+rVV10 single point with independent-particle optics (32 atoms, 180 k-points, 327 bands, k·p interpolation between the k-points, spin-polarised): 24 min on 16 vCPUs (Intel Xeon).", "r²SCAN+rVV10 single point with independent-particle optics (32 atoms, 180 k-points, 1 k-point for the optics, 61 empty bands, spin-polarised): 3.8 min on 16 vCPUs (AMD EPYC).", "Together these used 8.3 vCPU-hours."]}}